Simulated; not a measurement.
{"formula": "Ba2Rh4Sn3Bi", "space_group": "P-4m2", "property": "plasma frequency and Fermi velocity", "method": {"name": "r²SCAN", "program": "The DFT code and BoltzTraP2 26.3.1", "known_error": "In our tests on 28 metals, its plasma frequencies missed the measured ones by 13% in the median and were mostly too high, most of all in the magnets Fe and FeSn, at 1.7 and 2.6 times the measured."}, "notes": ["BoltzTraP2 interpolated the bands from 594 irreducible k-points. The sums over the Fermi surface are at 300 K, without spin–orbit coupling. The plasma frequency is Drude's, unscreened. All electrons are taken to have one mean free path λ, which isn't calculated. Correlations that make electrons heavier are left out.", "These are the figures of the magnetic order that is given, and can change much with that order."], "caution": "The crystal's structure or ground state is in some doubt; see the notes after the results.", "values": {"plasma_frequency_eV": 3.37, "rms_fermi_velocity_1e5_m_per_s": 4.26, "resistivity_times_mean_free_path_1e-16_ohm_m2": 20.0, "lowest_plasma_frequency_eV": 1.5, "highest_plasma_frequency_eV": 3.98, "resistivity_times_mean_free_path_along_best_axis_1e-16_ohm_m2": 14.4, "resistivity_times_mean_free_path_along_worst_axis_1e-16_ohm_m2": 91.6, "spin_polarisation_of_current_percent": 9}, "structure": {"cell": {"a": 4.721, "c": 10.674}, "sites": [["Ba", "2g", 0, 0.5, 0.2427], ["Rh", "1a", 0, 0, 0], ["Rh", "1b", 0.5, 0.5, 0], ["Rh", "2g", 0, 0.5, 0.6295], ["Sn", "1c", 0.5, 0.5, 0.5], ["Sn", "2g", 0, 0.5, 0.882], ["Bi", "1d", 0, 0, 0.5]], "relaxed_in": "r²SCAN", "starting_structure": "a calculated one from the Alexandria database"}, "ground_state": {"method": "r²SCAN", "program": "dft", "energy_above_hull_meV_per_atom": 76, "magnetic_order": "ferromagnetic", "kind_of_order_is_decided_in_this_method": false}, "notes_on_the_results": {"notes": ["The plasma frequency is 3.98 eV in the ab plane and 1.50 along c, with a root mean square of 3.37.", "The resistivity times λ is 14.4 × 10⁻¹⁶ Ω m² in the ab plane and 91.6 along c, with a harmonic mean of 20.0.", "The mean plasma frequency is 2.49 eV for the majority spin and 2.27 eV for the minority spin, which add in squares. In these sums the two spins have 0.33 and 0.24 states per eV and atom, with root-mean-square velocities of 4.12 and 4.45 × 10⁵ m/s. With one relaxation time, the current's spin polarisation is 9%, in favour of the majority spin.", "The remaining notes are on the crystal's structure and ground state.", "The magnetic order is undecided, since the lowest states are too close to rank with confidence. DFT often gives a metal weak moments that the real one lacks, so this one's may not be real."]}, "run_times": {"this_property": ["r²SCAN single point with band energies, 7 runs (10 atoms, 512 k-points, spin-polarised): from 33 s (bands at 40 k-points) to 92 s (bands at 320 k-points) on 16 vCPUs (AMD EPYC), summing to 8.2 min.", "BoltzTraP2, band interpolation and Boltzmann transport, 4 runs (10 atoms, 18 bands): from 8 s (98 irreducible k-points) to 12 s (594 irreducible k-points) on 4 vCPUs (AMD EPYC), summing to 38 s.", "Together these used 2.2 vCPU-hours."]}}